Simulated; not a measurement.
{"formula": "PbAuO2", "space_group": "P-1", "property": "orbital make-up of the electronic states", "method": {"name": "r²SCAN, with Löwdin's projections of the states", "program": "our DFT code", "known_error": "In our tests on 61 crystals, our DFT code and VASP agreed within 0.05 eV on a centre and 1 point on a share nine times in ten, but another choice of orbitals often changes a share by 10 to 60% of itself, and typically moves a centre by 0.1 eV, or by 0.3 for an early metal's d and 0.7 for a metal's p."}, "notes": ["Our DFT code projects the states on free atoms' orbitals, made orthogonal by Löwdin's method, and our own script averages over energy, so counts and shares are approximate.", "A shell's centre is the mean energy of the middle 80% of its filled states, over all its element's atoms, and its marks are the means around their 10% and 90% points. Its count includes its share of the bonds, so a formally empty shell has one too.", "What a shell has below the lowest energy that is counted, as in the 2s bands of N, O and F, is left out, so its count can be short.", "Energies are from the valence-band top, and states are counted down to −12 eV, or −17 for Pb 6s. A shell may have gaps between its marks, so its centre is a mean and needn't be a level. Weight in a distant band can pull a mark far out, and the centre too.", "The shares of the highest filled and the lowest empty state are means over any states that are degenerate with them. Those within 0.3 eV can differ, since a flatter band nearby can outweigh that state.", "The rest of the states lies in shells that aren't named, such as most elements' outer s, or in no orbital, as between the atoms. Most metals' empty p shells aren't projected on, so their neighbours' counts and shares take in part of that weight.", "These states are calculated without spin–orbit coupling, which would split Au 5d and Pb 6p."], "caution": "The crystal's structure or ground state is in some doubt; see the notes after the results.", "values": {"filled_shells": {"Pb 6s": {"electrons_per_atom": 1.8, "centre_eV": -6.5, "lower_mark_eV": -8.6, "upper_mark_eV": -1.4}, "Pb 6p": {"electrons_per_atom": 1.1, "centre_eV": -3.52, "lower_mark_eV": -6.5, "upper_mark_eV": -1.1}, "Au 5d": {"electrons_per_atom": 9.1, "centre_eV": -3.62, "lower_mark_eV": -6.4, "upper_mark_eV": -1.5}, "O 2p": {"electrons_per_atom": 4.9, "centre_eV": -3.63, "lower_mark_eV": -7.1, "upper_mark_eV": -1.1}}, "shares_within_0.3_eV_of_the_valence_band_top_percent": {"O 2p": 50, "Au 5d": 27, "Pb 6s": 12, "Pb 6p": 7, "the rest": 5}, "shares_within_0.3_eV_of_the_conduction_band_bottom_percent": {"Au 5d": 31, "Pb 6p": 27, "O 2p": 26, "Pb 6s": 1, "the rest": 15}, "shares_of_the_highest_filled_state_percent": {"O 2p": 47, "Au 5d": 27, "Pb 6s": 14, "Pb 6p": 6, "the rest": 7}, "shares_of_the_lowest_empty_state_percent": {"Au 5d": 30, "Pb 6p": 30, "O 2p": 23, "the rest": 16}}, "structure": {"cell": {"a": 3.655, "b": 5.569, "c": 6.856, "alpha": 88.29, "beta": 83.51, "gamma": 89.28}, "sites": [["Pb", "2i", 0.3083, 0.4983, 0.2597], ["Au", "1a", 0, 0, 0], ["Au", "1b", 0, 0, 0.5], ["O", "2i", 0.1261, 0.8268, 0.747], ["O", "2i", 0.2182, 0.3136, 0.5632]], "relaxed_in": "r²SCAN", "starting_structure": "a calculated one from the Materials Project"}, "ground_state": {"method": "r²SCAN", "program": "our DFT code", "energy_above_hull_meV_per_atom": 51, "magnetic_order": "none"}, "notes_on_the_results": {"notes": ["The remaining notes are on the crystal's structure and ground state.", "Learned potentials relaxed some other structures of this formula and put them higher, and DFT didn't calculate them, so one may still be lower.", "In our tests on compounds of Rh, Ir, Pd, Pt or Au with oxygen or a halogen, so narrow a gap in r²SCAN was typically 45 to 65% narrower than HSE06's, which may itself be too wide."]}, "run_times": {"this_property": ["Our DFT code, r²SCAN single point with density of states (8 atoms, 240 k-points, 1,200-point k-mesh for the density of states): 29 s on 16 vCPUs (AMD EPYC)."]}}